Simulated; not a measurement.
{"material": "amorphous ScTaO₄ on monolayer MoS₂", "family": "amorphous insulators on monolayer channels", "design": {"channel": "MoS2", "host": "Ta", "guest": "Sc", "share": 0.5, "nitrogen": 0}, "what": "one cell of amorphous ScTaO₄", "formula": "Sc17Ta17O68", "method": "Quenched from the melt with the learned potential PET-MAD, which also gave the vibrations, and relaxed with its cell in r²SCAN (our DFT code). The gap with vibrations is from one snapshot, so its difference from the gap at rest is noisy. A gap is at Γ. It passes over one filled level for every 20 anions, and up to as many empty ones that are spread over fewer than ten atoms. The optical permittivity is from r²SCAN in VASP.", "check_against_measurements": {"summary": "This method failed its check, against 20 barriers for holes by photoemission on MoS₂ and WS₂ of one or more layers. A change of insulator was 1.31 eV off (root mean square), where 0.5 was allowed and predicting no change gives 1.28. The values were 1.0 eV off, and the worst, one each of TiO₂ and ZnO, 2.5 eV. Three changes of channel on silica were 0.95 eV off, against 0.57. Six conduction edges by internal photoemission were from 0.4 eV too low to 1.4 eV too high. These figures are from before hydrogen was tethered to the anions in the melt. The channel's gap, which the barrier for electrons subtracts, is unchecked, as are the density, the permittivity and the bonds.", "properties": {}}, "caveats": ["By our own rule, a cell is partly crystallised if its cations' strongest Bragg peak is over half a perfect crystal's. Glassy ones have 0.15 to 0.4 of it, and some lie between.", "The hybrid's gaps of these glasses can miss those of real films by about 2 eV either way. Silica's is 9.9 eV against a measured 8.9 (Afanas'ev and Stesmans, 2000)."], "quench_ps": 14.1, "partly_crystallised": false, "density_g_cm3": 5.406, "optical_permittivity_zz": 3.777, "gap_ev": {"r2scan": 4.057, "hse06": 5.12, "dielectric_dependent_pbe0": 6.027, "dielectric_dependent_pbe0_with_vibrations": 5.628}, "cations": {"Sc": {"anions_around": 6.0, "median_bond_angstrom": 2.109}, "Ta": {"anions_around": 5.529, "median_bond_angstrom": 1.948}}, "largest_force_left_ev_angstrom": 0.034, "structure_from_learned_potential": {"lattice_angstrom": [[11.467, 0.0, 0.0], [0.0, 11.467, 0.0], [0.0, 0.0, 11.467]], "sites_fractional": [["Sc", 0.049, 0.96, 0.3872], ["O", 0.7348, 0.644, 0.1968], ["Ta", 0.7693, 0.7886, 0.7728], ["O", 0.6958, 0.7605, 0.4099], ["Ta", 0.1984, 0.6905, 0.0006], ["O", 0.6563, 0.062, 0.5362], ["O", 0.5195, 0.8092, 0.1783], ["Ta", 0.6413, 0.2235, 0.6077], ["O", 0.4862, 0.9556, 0.7719], ["O", 0.9041, 0.2864, 0.2991], ["O", 0.0879, 0.44, 0.847], ["Sc", 0.6065, 0.0388, 0.877], ["O", 0.9025, 0.6894, 0.0242], ["O", 0.1706, 0.0955, 0.1746], ["O", 0.9516, 0.3912, 0.5397], ["Ta", 0.4115, 0.4984, 0.0872], ["Ta", 0.9463, 0.8018, 0.1379], ["Ta", 0.5862, 0.5901, 0.7895], ["Sc", 0.9857, 0.5837, 0.8792], ["Sc", 0.9554, 0.8561, 0.597], ["O", 0.0843, 0.4869, 0.359], ["O", 0.8727, 0.9382, 0.4387], ["O", 0.4618, 0.5239, 0.7161], ["O", 0.3284, 0.5575, 0.9415], ["O", 0.2264, 0.9817, 0.4014], ["O", 0.7175, 0.3684, 0.6584], ["O", 0.7425, 0.9302, 0.8391], ["O", 0.7482, 0.4954, 0.3912], ["O", 0.6264, 0.2561, 0.2495], ["Sc", 0.1462, 0.39, 0.0039], ["O", 0.2868, 0.9482, 0.6324], ["Ta", 0.3499, 0.8744, 0.7692], ["Ta", 0.716, 0.929, 0.4638], ["Sc", 0.7899, 0.3906, 0.8193], ["O", 0.0836, 0.7972, 0.481], ["O", 0.3134, 0.176, 0.4743], ["O", 0.0241, 0.2954, 0.0858], ["Sc", 0.2814, 0.824, 0.5028], ["Sc", 0.0029, 0.1362, 0.1999], ["O", 0.3251, 0.8105, 0.9344], ["Sc", 0.2592, 0.4641, 0.3098], ["O", 0.8463, 0.1553, 0.1226], ["O", 0.492, 0.2794, 0.5938], ["Sc", 0.1952, 0.0878, 0.5764], ["O", 0.9858, 0.9501, 0.2204], ["O", 0.6566, 0.9663, 0.3087], ["O", 0.125, 0.5758, 0.5969], ["O", 0.5438, 0.6103, 0.0414], ["Ta", 0.7482, 0.3342, 0.3167], ["Ta", 0.6441, 0.9269, 0.149], ["O", 0.4625, 0.1416, 0.9409], ["O", 0.1448, 0.2759, 0.5708], ["O", 0.7653, 0.8536, 0.6128], ["O", 0.6942, 0.6382, 0.6756], ["O", 0.7918, 0.8741, 0.1155], ["Ta", 0.3261, 0.3163, 0.575], ["O", 0.4236, 0.8056, 0.4233], ["O", 0.3234, 0.7376, 0.672], ["O", 0.9287, 0.7686, 0.7572], ["Ta", 0.0828, 0.6248, 0.4518], ["Sc", 0.7469, 0.572, 0.0346], ["O", 0.4264, 0.5357, 0.2521], ["O", 0.0578, 0.133, 0.3741], ["O", 0.2657, 0.4323, 0.1324], ["O", 0.0439, 0.9973, 0.5836], ["O", 0.3343, 0.6976, 0.1176], ["O", 0.3359, 0.4256, 0.4604], ["O", 0.9051, 0.5037, 0.7333], ["Ta", 0.7929, 0.6514, 0.3442], ["O", 0.2608, 0.4187, 0.6922], ["Sc", 0.0454, 0.3103, 0.4143], ["Sc", 0.0761, 0.415, 0.6724], ["O", 0.2301, 0.2485, 0.9432], ["Sc", 0.5168, 0.2029, 0.1244], ["O", 0.3995, 0.1394, 0.2311], ["Sc", 0.4049, 0.7104, 0.2899], ["O", 0.4901, 0.3643, 0.061], ["O", 0.8204, 0.2511, 0.9092], ["O", 0.7269, 0.2665, 0.4634], ["Ta", 0.8619, 0.3011, 0.0577], ["O", 0.4963, 0.7235, 0.8399], ["O", 0.7171, 0.6877, 0.8936], ["Ta", 0.3176, 0.1438, 0.8646], ["O", 0.0995, 0.8053, 0.0705], ["O", 0.1512, 0.6788, 0.8444], ["O", 0.6512, 0.4722, 0.8848], ["O", 0.2362, 0.6594, 0.3774], ["O", 0.9087, 0.6368, 0.4842], ["O", 0.6288, 0.0717, 0.0777], ["O", 0.649, 0.1594, 0.7551], ["Sc", 0.8229, 0.494, 0.5779], ["O", 0.9445, 0.7122, 0.2771], ["O", 0.2525, 0.9953, 0.8523], ["Sc", 0.296, 0.5771, 0.7549], ["O", 0.2015, 0.2942, 0.3118], ["O", 0.7646, 0.4086, 0.1476], ["O", 0.5673, 0.8863, 0.9885], ["Ta", 0.2567, 0.1347, 0.3058], ["O", 0.8735, 0.4682, 0.9629], ["O", 0.3072, 0.1819, 0.7072], ["Ta", 0.4697, 0.7574, 0.0107], ["O", 0.1026, 0.5669, 0.0399]]}, "structure_after_r2scan": {"lattice_angstrom": [[11.614, 0.031, -0.006], [0.031, 11.356, -0.034], [-0.006, -0.034, 11.479]], "sites_fractional": [["Sc", 0.0509, 0.9525, 0.3892], ["O", 0.7334, 0.6423, 0.194], ["Ta", 0.7594, 0.7899, 0.7784], ["O", 0.7019, 0.7555, 0.4135], ["Ta", 0.1892, 0.6916, 0.0091], ["O", 0.6626, 0.0623, 0.5371], ["O", 0.5151, 0.8094, 0.1814], ["Ta", 0.6441, 0.2245, 0.6043], ["O", 0.4628, 0.9831, 0.788], ["O", 0.9132, 0.2751, 0.2953], ["O", 0.105, 0.4615, 0.8327], ["Sc", 0.5994, 0.0508, 0.8814], ["O", 0.9046, 0.6942, 0.0191], ["O", 0.1761, 0.0834, 0.1704], ["O", 0.9609, 0.3723, 0.5397], ["Ta", 0.4054, 0.5014, 0.0867], ["Ta", 0.9403, 0.8054, 0.138], ["Ta", 0.5706, 0.605, 0.8224], ["Sc", 0.9854, 0.5938, 0.8655], ["Sc", 0.9553, 0.8595, 0.6057], ["O", 0.089, 0.478, 0.3601], ["O", 0.8767, 0.9379, 0.4437], ["O", 0.4493, 0.5312, 0.7566], ["O", 0.3041, 0.5505, 0.9478], ["O", 0.2276, 0.9677, 0.3991], ["O", 0.7186, 0.3701, 0.6545], ["O", 0.7256, 0.9365, 0.8348], ["O", 0.7528, 0.488, 0.383], ["O", 0.6293, 0.262, 0.2471], ["Sc", 0.157, 0.3985, 0.992], ["O", 0.2962, 0.9415, 0.6305], ["Ta", 0.3449, 0.8734, 0.7773], ["Ta", 0.722, 0.926, 0.4664], ["Sc", 0.7885, 0.3976, 0.814], ["O", 0.0771, 0.7901, 0.4881], ["O", 0.3184, 0.1652, 0.4692], ["O", 0.0368, 0.2984, 0.0727], ["Sc", 0.2812, 0.8104, 0.5112], ["Sc", 0.0109, 0.1315, 0.1939], ["O", 0.3117, 0.822, 0.9474], ["Sc", 0.259, 0.4563, 0.3081], ["O", 0.8617, 0.1534, 0.1073], ["O", 0.4982, 0.2832, 0.5821], ["Sc", 0.2034, 0.0803, 0.5762], ["O", 0.9802, 0.9516, 0.223], ["O", 0.6584, 0.9623, 0.3125], ["O", 0.1243, 0.5695, 0.5984], ["O", 0.5211, 0.6173, 0.0115], ["Ta", 0.7578, 0.3275, 0.3102], ["Ta", 0.6421, 0.9331, 0.1507], ["O", 0.4602, 0.1508, 0.9514], ["O", 0.1531, 0.2659, 0.5665], ["O", 0.769, 0.8539, 0.6153], ["O", 0.6637, 0.6623, 0.7], ["O", 0.7863, 0.8771, 0.1135], ["Ta", 0.3323, 0.3084, 0.5674], ["O", 0.424, 0.7911, 0.435], ["O", 0.3098, 0.7314, 0.6841], ["O", 0.919, 0.7651, 0.7644], ["Ta", 0.0836, 0.6184, 0.4532], ["Sc", 0.7619, 0.5741, 0.0316], ["O", 0.4258, 0.5366, 0.249], ["O", 0.0676, 0.124, 0.3697], ["O", 0.2672, 0.4252, 0.1318], ["O", 0.0506, 0.9953, 0.585], ["O", 0.3284, 0.6976, 0.1212], ["O", 0.3397, 0.4203, 0.454], ["O", 0.904, 0.5034, 0.7234], ["Ta", 0.7947, 0.6471, 0.3407], ["O", 0.2667, 0.4127, 0.6821], ["Sc", 0.0533, 0.2985, 0.4102], ["Sc", 0.0839, 0.4042, 0.6674], ["O", 0.2339, 0.2524, 0.9227], ["Sc", 0.515, 0.2075, 0.1254], ["O", 0.4033, 0.1293, 0.2298], ["Sc", 0.4034, 0.7103, 0.2934], ["O", 0.4933, 0.3726, 0.0618], ["O", 0.8316, 0.2553, 0.8967], ["O", 0.7371, 0.2666, 0.4606], ["Ta", 0.8771, 0.3014, 0.0458], ["O", 0.4817, 0.7565, 0.8434], ["O", 0.7092, 0.7037, 0.9121], ["Ta", 0.3245, 0.139, 0.858], ["O", 0.0951, 0.8089, 0.0818], ["O", 0.1423, 0.6923, 0.8531], ["O", 0.6606, 0.4824, 0.8937], ["O", 0.2329, 0.6576, 0.379], ["O", 0.9116, 0.6201, 0.4756], ["O", 0.6359, 0.0818, 0.0852], ["O", 0.6414, 0.1681, 0.7541], ["Sc", 0.8325, 0.4725, 0.5642], ["O", 0.9402, 0.713, 0.2745], ["O", 0.2409, 0.998, 0.845], ["Sc", 0.2753, 0.5689, 0.764], ["O", 0.2067, 0.2838, 0.3078], ["O", 0.7827, 0.4047, 0.1433], ["O", 0.5536, 0.9049, 0.9986], ["Ta", 0.2607, 0.1214, 0.3025], ["O", 0.8838, 0.4724, 0.9526], ["O", 0.3205, 0.1783, 0.701], ["Ta", 0.4556, 0.7747, 0.0177], ["O", 0.0953, 0.5672, 0.0449]]}, "run_times": ["r²SCAN and HSE06 on the channel in our DFT code, 2 runs (3 to 12 atoms): 8 to 30 s each on 16 vCPUs (AMD EPYC, Intel Xeon).", "melt, quench and vibrations of the glass with PET-MAD, 6 runs (102 atoms): 1,487 to 1,581 s each on 4 vCPUs (AMD EPYC).", "r²SCAN relaxation of the glass in our DFT code, 6 runs (102 atoms): 207 to 460 s each on 16 vCPUs (AMD EPYC).", "levels of the glass in our DFT code, once with HSE06 and twice with dielectric-dependent PBE0, 6 runs (102 atoms): 228 to 411 s each on 16 vCPUs (AMD EPYC).", "melt and quench of the film with PET-MAD, 16 runs (126 atoms): 1,460 to 3,200 s each on 4 vCPUs (AMD EPYC).", "relaxation of the sheet on the film with PET-MAD and D3, 16 runs (162 atoms): 313 to 910 s each on 4 vCPUs (AMD EPYC).", "r²SCAN+rVV10 relaxation of the stack in our DFT code, 15 runs (162 atoms): 59 to 222 s each on 16 vCPUs (AMD EPYC, Intel Xeon).", "r²SCAN+rVV10 relaxation of the stack in our DFT code, with no result as it stopped with an error, 2 runs: 212 to 232 s each on 16 vCPUs (Intel Xeon)."]}